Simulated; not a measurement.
{"subject": "Segregation of F as an interstitial to the (112)[1-10] symmetric tilt boundary of MoSi2 (C11b)", "series": ["Guests as interstitials at the (112)[1-10] symmetric tilt boundary of MoSi2 (C11b), in which the guest changes", "F as an interstitial at the grain boundaries of MoSi2 (C11b), in which the boundary changes"], "method": "Plane-wave PAW r²SCAN, at a cutoff of 570 eV, with no spin–orbit coupling, zero-point energy or entropy. The periodic cell has 168 sites and one guest for every 0.82 nm² of the boundary, 9.1 Å from its images. Its size is fixed, and its second boundary, whose atoms are held, is 14.1 Å away. The learned potential PET-MAD proposed forms at the boundary from 57 starts. r²SCAN relaxed 8 of those forms, mostly the likeliest to be lowest. The perfect crystal, in a cell of 81 sites, was searched likewise. The potential also started the guest on the host's sites, with that atom pushed into a hole or onto the face, and in further holes. Forms that DFT found lower from those are included. Throughout, the perfect crystal included, the guest is an added atom. It may prefer another sort of site, which isn't compared here. A guest beside a vacancy wasn't tried, and a large one may lie lower there. Relaxations ran to 0.015 eV/Å, looser than the program's default, on 5 k-points with a Gaussian smearing of 0.25 eV. Each energy is a single point on 24 k-points, at a smearing of 0.15 eV, with a search for lower electronic states, extrapolated to no smearing. In those the program solves a few k-points and interpolates to the rest, which isn't its default, and the search's trials take a coarser mesh. The other cells' meshes are about as dense. The other methods are such single points on r²SCAN's lowest structures, scaled to their own volume of MoSi2: PBEsol (510 eV, lengths × 0.9978) and RPBE (510 eV, lengths × 1.0101). Neighbours are an element's atoms up to 1.25 times as far as its nearest. A segregation energy is a form's energy less that of the guest's lowest form in the perfect crystal, so a negative one means that the boundary binds it. The perfect crystal's lowest form was also relaxed in r²SCAN in a cell of 432 sites. That changes its lowest energy by -0.17 eV in r²SCAN, -0.16 eV in PBEsol and -0.16 eV in RPBE, and the segregation energies count from there. Whether the guest would dissolve or precipitate isn't tested.", "known_errors": "In our tests on 6 cases in conducting compounds, twice the area moved the lowest segregation energy by 0.03 eV on average (3% of the mean size, and at most 0.05 eV), and the change in the work of separation by 0.02 eV on average (2% of the mean size, and at most 0.03 eV). Harder searches on other potentials found a form over 0.05 eV lower, in the bulk or at the boundary, in 1 of 20 random cases, and on the faces in 1 of 20. The wider cells were of NiAl, RuAl and TiN, the searches were in those, ZrN and TaN, and neither had a silicide or an antisite. An added guest in a conducting compound has many forms. In MoSi2 and WSi2 a defect's energy can converge slowly with the cell's size. So a weak binding's sign may differ at a lower coverage. ", "lab_check": "Too few measurements could be compared to pass or fail our segregation energies in conducting compounds. Against the only one, a loosely measured free energy in NiAl, r²SCAN bound the guest too strongly, by 438% of the measured size.", "clean_boundary": {"method": "r²SCAN", "crystal": "C11b", "disorientation_deg": 60.05, "energy_J_m2": 1.623, "excess_volume_A": 0.39, "work_of_separation_J_m2": 3.45, "roomiest_hole_radius_A": 2.3, "roomiest_hole_radius_in_the_bulk_A": 1.73, "repeat_in_coincidence_cells": 1, "found_by": "A search of 1,605 trials on interatomic potentials, ranked by the learned PET-MAD, varied the grains' slide, the boundary's number of atoms and its repeat, at the crystal's composition. r²SCAN relaxed the lowest candidates, and this is the lowest of those that ended soundly, or the simplest that ties with it."}, "in_the_perfect_crystal": [{"form": "interstitial", "r²SCAN": {"nearest_site_of_the_clean_cell_A": 0.96, "guest_to_neighbours_A": {"Si": [1.57], "Mo": [1.97]}, "guest_Voronoi_volume_A3": 10.6, "largest_move_of_the_host_A": 0.62, "guest_Bader_charge_e": -0.98}}, {"form": "interstitial", "r²SCAN": {"nearest_site_of_the_clean_cell_A": 1.03, "guest_to_neighbours_A": {"Si": [1.68], "Mo": [2.13, 2.13]}, "guest_Voronoi_volume_A3": 10.2, "largest_move_of_the_host_A": 0.65, "guest_Bader_charge_e": -0.97, "above_the_lowest_eV": 0.08}}], "at_the_boundary": [{"form": "near a site of Si, whose atom it has pushed into a hole, 0.8 Å from the plane", "such_places_per_nm2": 9.78, "r²SCAN": {"site_without_the_guest": {"neighbours": "4 Si at a mean 2.48 Å and 4 Mo at a mean 2.62 Å", "Voronoi_volume_A3": 13.9}, "guest_to_the_pushed_atom_A": 2.94, "guest_off_that_site_A": 0.78, "guest_to_neighbours_A": {"Si": [1.74], "Mo": [2.13]}, "guest_Voronoi_volume_A3": 14.0, "largest_move_of_the_host_but_for_the_pushed_atom_A": 0.36, "guest_Bader_charge_e": -0.92, "segregation_energy_eV": -3.07}}, {"form": "interstitial, on the plane", "such_places_per_nm2": 4.89, "r²SCAN": {"nearest_site_of_the_clean_cell_A": 2.2, "guest_to_neighbours_A": {"Mo": [2.23, 2.23, 2.74, 2.75], "Si": [2.52, 2.52, 2.64, 2.64, 2.84, 2.84, 2.85, 2.85]}, "guest_Voronoi_volume_A3": 12.5, "largest_move_of_the_host_A": 0.14, "guest_Bader_charge_e": -0.81, "segregation_energy_eV": -2.95}}, {"form": "interstitial, 0.7 Å from the plane", "such_places_per_nm2": 19.56, "r²SCAN": {"nearest_site_of_the_clean_cell_A": 1.55, "guest_to_neighbours_A": {"Si": [1.82], "Mo": [2.09, 2.19]}, "guest_Voronoi_volume_A3": 12.3, "largest_move_of_the_host_A": 0.28, "guest_Bader_charge_e": -0.92, "segregation_energy_eV": -2.42}}, {"form": "interstitial, on the plane", "such_places_per_nm2": 9.78, "r²SCAN": {"nearest_site_of_the_clean_cell_A": 1.32, "guest_to_neighbours_A": {"Si": [1.8, 1.8], "Mo": [2.14]}, "guest_Voronoi_volume_A3": 12.7, "largest_move_of_the_host_A": 0.57, "guest_Bader_charge_e": -1.01, "segregation_energy_eV": -1.78}}, {"form": "interstitial, 1.2 Å from the plane", "such_places_per_nm2": 9.78, "r²SCAN": {"nearest_site_of_the_clean_cell_A": 1.22, "guest_to_neighbours_A": {"Si": [1.65], "Mo": [2.04]}, "guest_Voronoi_volume_A3": 11.3, "largest_move_of_the_host_A": 0.46, "guest_Bader_charge_e": -0.98, "segregation_energy_eV": -1.67}}], "lowest_form": {"segregation_energy_eV": {"r²SCAN": -3.07, "PBEsol": -3.21, "RPBE": -3.01}, "agreement": "The methods agree on the sign. In r²SCAN, PBEsol and RPBE the boundary binds the guest. They span 0.20 eV, or 6% of the largest."}, "cohesion": {"method": "The cell is parted at the weakest cut that was found for the clean boundary (others may be as weak) by 13 Å of vacuum, with a dipole correction, and relaxed. The change in the work of separation is the guest's energy on the faces less that in its lowest form at the boundary (Rice and Wang's measure), so a positive one strengthens it and a negative one embrittles it. This is ideal brittle parting, with no plasticity, and it matters only as far as the guest gathers there. r²SCAN relaxed 8 of the potential's forms on the faces.", "lab_check": "Too few measurements could be compared to pass or fail our changes to cohesion in conducting compounds. r²SCAN had the right sign for 0 of 2 guests that mechanical tests find to strengthen NiAl's boundaries, or for 2 of 2 with the guest left where the cut finds it. No other compound was checked.", "doubts": ["Some of these results are doubtful; see the notes after them."], "with_the_guest_in_its_lowest_form_on_or_just_under_either_face": {"form": "added, 1.1 Å beyond the outermost plane of a face that ends in Si, with an atom of Si pushed out of its site", "r²SCAN": {"site_without_the_guest": {"neighbours": "1 Si at a mean 2.34 Å and 3 Mo at a mean 2.57 Å"}, "guest_to_the_pushed_atom_A": 4.02, "guest_off_that_site_A": 2.0, "guest_to_neighbours_A": {"Mo": [1.9]}, "largest_move_of_the_host_but_for_the_pushed_atom_A": 0.33, "guest_Bader_charge_e": -0.66, "change_in_work_function_eV": 0.19, "segregation_energy_eV": -6.16}, "change_in_work_of_separation_eV_per_guest": {"r²SCAN": -3.09, "PBEsol": -3.17, "RPBE": -3.3}, "at_this_coverage": {"r²SCAN": {"J_m2": -0.61, "percent_of_the_clean_work": -17.5}}, "agreement": "The methods agree on the sign. In r²SCAN, PBEsol and RPBE it lowers the work of separation of the boundary. They span 0.21 eV, or 6% of the largest."}, "with_the_guest_left_where_that_cut_finds_it": {"form": "added, 1.2 Å beyond the outermost plane of a face that ends in Si", "r²SCAN": {"guest_to_neighbours_A": {"Si": [1.63]}, "largest_move_of_the_host_A": 0.11, "guest_Bader_charge_e": -0.9, "change_in_work_function_eV": 0.2, "segregation_energy_eV": -5.99}, "change_in_work_of_separation_eV_per_guest": {"r²SCAN": -2.91, "PBEsol": -2.88, "RPBE": -3.07}, "at_this_coverage": {"r²SCAN": {"J_m2": -0.57, "percent_of_the_clean_work": -16.5}}, "agreement": "The methods agree on the sign. In r²SCAN, PBEsol and RPBE it lowers the work of this parting, which isn't the easiest. They span 0.19 eV, or 6% of the largest."}, "notes_on_the_results": {"doubts": ["In a form that counts on the faces, the pushed Si atom lies 4.0 Å from the guest. So they're nearly two separate defects, which may gain more by parting further than was allowed."]}}, "structure": {"about": "The lowest form at the boundary, relaxed in r²SCAN, in Å, from the guest outwards. The boundary is normal to z.", "cell": [[9.056, 0.0, 0.0], [4.528, 9.035, 0.0], [0.0, 0.0, 28.2]], "atoms": "F 0.00 0.00 0.00; Si 0.00 -0.59 1.64; Mo 0.00 1.65 -1.35; Si -2.40 0.57 -0.52; Si 2.40 0.57 -0.52; Si 0.00 -0.69 -2.72; Si 0.00 -2.82 0.80; Mo -2.35 -1.79 0.91; Mo 2.35 -1.79 0.91; Si -2.24 0.53 2.17; Si 2.24 0.53 2.17; Mo 0.00 -3.00 -1.46; Si -2.23 -1.75 -1.88; Si 2.23 -1.75 -1.88; Mo 0.00 1.59 3.03; Mo -2.26 2.78 0.84; Mo 2.26 2.78 0.84; Si 0.00 3.79 -0.29; Mo -2.26 0.47 -3.23; Mo 2.26 0.47 -3.23; Si -2.24 2.74 -1.92; Si 2.24 2.74 -1.92; Si 0.00 1.60 -3.88; Si 0.00 3.77 1.97; Mo 0.00 -2.95 3.10; Si 0.00 -0.67 4.34; Si -4.53 -0.73 -0.29; Si -2.27 -1.79 3.62; Si 2.27 -1.79 3.62; Si -2.32 -3.98 -0.55; Si 2.32 -3.98 -0.55; Si 0.00 3.85 -2.73; Si 0.00 -2.94 -4.02; Mo 4.53 1.60 -1.39; Si -4.53 -0.73 2.01; Si -2.27 2.71 3.60; Si 2.27 2.71 3.60; Si -2.33 -4.00 2.25; Si 2.33 -4.00 2.25; Mo 0.00 -0.66 -5.25; Si -4.53 -0.67 -2.72; Si -2.27 -1.77 -4.57; Si 2.27 -1.77 -4.57; Mo -2.26 0.46 4.93; Mo 2.26 0.46 4.93; Mo -4.53 -2.91 -1.36; Mo -2.27 -4.04 -3.26; Mo 2.27 -4.04 -3.26; Mo 4.53 1.59 3.06; Si -2.26 2.75 -4.58; Si 2.26 2.75 -4.58; Si 0.00 1.57 5.59; Si 0.00 3.84 4.41; Si 4.53 3.78 -0.30; Si 4.53 1.59 -3.92; Si 4.53 3.76 1.97; Mo -4.53 -2.94 3.07; Si -2.26 0.46 -5.87; Si 2.26 0.46 -5.87; Si -4.53 -0.67 4.41; Si 0.00 -2.95 5.68; Mo 0.00 3.86 -5.26; Si 4.53 3.87 -2.72; Si -4.53 -2.93 -3.91; Si 0.00 1.61 -6.56; Mo -2.26 -4.06 4.95; Mo 2.26 -4.06 4.95; Si -2.26 -1.78 6.26; Si 2.27 -1.78 6.26; Mo 0.00 -0.67 6.92; Mo -4.53 -0.66 -5.24; Si -2.26 2.73 6.26; Si 0.00 -2.91 -6.58; Si 2.26 2.73 6.26; Si 4.53 1.58 5.59; Si 4.53 3.85 4.40; Si -2.27 -4.06 -5.87; Si 2.27 -4.06 -5.88; Mo -2.26 -1.79 -7.17; Mo 2.26 -1.79 -7.17; Si -4.53 -2.94 5.60; Si 0.00 -0.68 -7.86; Si -2.26 0.45 7.55; Si 2.26 0.45 7.55; Mo 0.00 3.84 6.93; Mo 4.53 3.85 -5.26; Mo -2.26 2.72 -7.17; Mo 2.27 2.72 -7.17; Si 4.53 1.60 -6.57; Mo -4.53 -0.67 6.94; Si 0.00 1.60 8.25; Si -4.53 -2.91 -6.56; Si 0.00 3.84 -7.85; Si 0.00 -2.92 8.26; Si -2.26 0.47 -8.52; Si 2.27 0.47 -8.52; Si -2.26 -4.07 7.56; Si 2.27 -4.07 7.56; Si -4.53 -0.68 -7.85; Mo 4.53 3.84 6.94; Mo 0.00 1.59 -9.17; Mo -2.26 -1.80 8.86; Mo 2.27 -1.80 8.86; Mo -2.26 2.72 8.86; Mo 2.26 2.72 8.86; Si 4.53 1.59 8.25; Si 0.00 -0.68 9.54; Mo 0.00 -2.93 -9.17; Si -2.26 -4.04 -8.52; Si 2.27 -4.04 -8.52; Si 4.53 3.84 -7.86; Si -4.53 -2.92 8.25; Si -2.26 -1.79 -9.71; Si 2.27 -1.79 -9.71; Si 0.00 3.83 9.54; Si -2.26 2.73 -9.71; Si 2.27 2.73 -9.71; Mo 4.53 1.59 -9.17; Si -2.26 0.47 10.20; Si 2.27 0.47 10.20; Si 0.00 -0.67 -10.52; Si -4.53 -0.69 9.54; Mo -4.53 -2.93 -9.17; Mo 0.00 1.58 10.85; Si 0.00 3.84 -10.52; Si -2.26 -4.05 10.21; Si 2.27 -4.05 10.21; Si 4.53 3.83 9.54; Mo 0.00 -2.93 10.86; Mo -2.26 0.46 -11.06; Mo 2.27 0.46 -11.06; Si -4.53 -0.67 -10.52; Si -2.26 -1.80 11.39; Si 2.27 -1.80 11.39; Mo 4.53 1.59 10.86; Si -2.26 2.72 11.39; Si 2.27 2.72 11.39; Mo -2.26 -4.06 -11.06; Mo 2.27 -4.06 -11.06; Si 0.00 1.50 -11.92; Si 4.53 3.84 -10.52; Mo -4.53 -2.93 10.86; Si 0.00 -0.68 12.20; Si 0.00 -3.02 -11.92; Si -2.26 -1.74 -12.13; Si 2.27 -1.74 -12.13; Si -2.26 2.78 -12.13; Si 2.27 2.78 -12.13; Si 0.00 3.84 12.20; Si 4.53 1.50 -11.92; Mo -2.26 0.46 12.74; Mo 2.27 0.46 12.74; Si -4.53 -0.68 12.20; Si -4.53 -3.02 -11.92; Mo 0.00 -0.72 -13.26; Mo -2.26 -4.06 12.74; Mo 2.27 -4.06 12.74; Si 4.53 3.84 12.20; Si 0.00 1.50 13.60; Mo 0.00 3.80 -13.26; Si 0.00 -3.02 13.60; Mo -4.53 -0.72 -13.26; Si -2.26 -1.74 13.81; Si 2.27 -1.74 13.81; Si -2.26 2.78 13.81; Si 2.27 2.78 13.81; Si 4.53 1.50 13.60; Mo 4.53 3.80 -13.26; Si -4.53 -3.02 13.60"}, "run_times": ["relaxations with the learned potential PET-MAD, which propose the guest's sites, 4 runs (81 to 168 atoms): 161 to 371 s each on 16 vCPUs (AMD EPYC, Intel Xeon).", "r²SCAN relaxation, 37 runs (81 to 169 atoms): 83 to 786 s each on 8 vCPUs (AMD EPYC).", "r²SCAN single point, with a search for lower electronic states, in the DFT code, 5 runs (81 to 82 atoms): 350 to 1,269 s each on 8 vCPUs (AMD EPYC, Intel Xeon).", "PBEsol stresses of the perfect crystal, for its lattice, in the DFT code (3 atoms): 20 s on 16 vCPUs (AMD EPYC).", "PBEsol single point, with a search for lower electronic states, in the DFT code, 4 runs (81 to 82 atoms): 134 to 253 s each on 8 vCPUs (AMD EPYC).", "RPBE stresses of the perfect crystal, for its lattice, in the DFT code (3 atoms): 19 s on 16 vCPUs (AMD EPYC).", "RPBE single point, with a search for lower electronic states, in the DFT code, 4 runs (81 to 82 atoms): 151 to 245 s each on 8 vCPUs (AMD EPYC).", "r²SCAN single point, with a search for lower electronic states, in the DFT code, 7 runs (168 to 169 atoms): 43 to 66 s each on one H200.", "PBEsol single point, with a search for lower electronic states, in the DFT code, 3 runs (168 to 169 atoms): 25 to 35 s each on one H200.", "RPBE single point, with a search for lower electronic states, in the DFT code, 3 runs (168 to 169 atoms): 25 to 41 s each on one H200.", "r²SCAN relaxation (168 atoms): 14 s on one H200.", "r²SCAN relaxation, 16 runs (168 to 433 atoms): 18 to 38 s each on one H100.", "r²SCAN single point, with a search for lower electronic states, in the DFT code, 4 runs (169 to 433 atoms): 63 to 87 s each on one H100.", "PBEsol single point, with a search for lower electronic states, in the DFT code, 4 runs (169 to 433 atoms): 28 to 51 s each on one H100.", "RPBE single point, with a search for lower electronic states, in the DFT code, 4 runs (169 to 433 atoms): 26 to 44 s each on one H100.", "rev-vdW-DF2 stresses of the perfect crystal, for its lattice, in the DFT code (3 atoms): 36 s on 16 vCPUs (Intel Xeon).", "rev-vdW-DF2 single point, with a search for lower electronic states, in the DFT code, 2 runs (81 to 82 atoms): 183 to 249 s each on 8 vCPUs (AMD EPYC, Intel Xeon).", "rev-vdW-DF2 single point, with a search for lower electronic states, in the DFT code, 2 runs (432 to 433 atoms): 29 to 45 s each on one H100."]}